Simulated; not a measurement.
{"formula": "Pb2ZrTiO6", "space_group": "Cm", "property": "phonon spectrum", "method": {"name": "harmonic phonons by finite displacements in r²SCAN", "program": "Our DFT code for the forces and phonopy 4.13 for the interpolation, with our own scripts for the force constants and sums", "known_error": "In our tests of r²SCAN, 11 of 136 crystals with a measured structure had an imaginary mode, and in 7 crystals whose lowest mode was at 20i to 73i cm⁻¹, VASP's lay within 9 cm⁻¹ of it."}, "notes": ["The force constants are from frozen waves at 10 distinct wavevectors, on a superlattice that is at least 11 Å across.", "The LO–TO splitting is from Born charges and ε∞ found by perturbation theory in our DFT code with r²SCAN.", "The optical frequencies at Γ are without the shift of the longitudinal modes.", "The zone's boundary is listed only where a wave doubles the cell.", "The dispersion's lines are in the reciprocal axes of the conventional cell, and run from Γ up to the wave that doubles the primitive cell. A point with * is interpolated, which is least sure for the lowest branches, and can make a real mode imaginary. At ζ = 0 the longitudinal modes have their shift for that direction.", "A negative frequency is an imaginary one.", "Wavevectors q are in the reciprocal axes of the conventional cell.", "The vibrations are calculated without spin–orbit coupling, which can shift them with such heavy atoms.", "The remaining notes are on the crystal's structure and ground state.", "In a wide-gap oxide of Ti, V, Nb, Ta, Mo or W, the gap in r²SCAN is typically 0 to 15% below the measured edge of absorption, by our tests.", "With spin–orbit coupling a gap in r²SCAN is usually too narrow, so it needn't be nearer the real one than the gap without."], "caution": "Some of these results are doubtful; see the notes after them.", "structure": {"cell": {"a": 5.962, "b": 5.804, "c": 7.983, "beta": 90.44}, "sites": [["Pb", "2a", 0, 0, 0], ["Pb", "2a", 0.001, 0, 0.5207], ["Zr", "2a", 0.4454, 0, 0.2727], ["Ti", "2a", 0.4693, 0, 0.7731], ["O", "2a", 0.3984, 0, 0.0136], ["O", "2a", 0.4001, 0, 0.5399], ["O", "4b", 0.1559, 0.2506, 0.7797], ["O", "4b", 0.1641, 0.2363, 0.2844]], "relaxed_in": "r²SCAN", "starting_structure": "a calculated one from the Materials Project"}, "values": {"has_imaginary_modes": true, "most_imaginary_frequency_cm-1": -31, "most_imaginary_at": "q = (1, 0, 0)", "highest_frequency_cm-1": 813, "optical_frequencies_at_gamma_cm-1": [33, 54, 74, 77, 99, 137, 141, 161, 176, 210, 219, 237, 246, 268, 275, 305, 313, 313, 334, 349, 468, 496, 515, 529, 563, 605, 718], "highest_longitudinal_frequency_at_gamma_cm-1": 722, "frequencies_at_zone_boundary_cm-1": {"q = (1, 0, 0)": [-31, 19, 47, 48, 51, 76, 82, 92, 147, 150, 166, 172, 218, 241, 269, 280, 285, 298, 335, 354, 354, 378, 406, 417, 504, 570, 588, 628, 778, 813], "q = (1, 0, 1/2)": [2, 39, 47, 58, 70, 80, 86, 121, 134, 166, 191, 206, 210, 219, 241, 285, 293, 308, 327, 352, 353, 362, 391, 408, 533, 563, 588, 628, 784, 813], "q = (0, 0, 1/2)": [27, 39, 54, 58, 77, 84, 98, 109, 128, 145, 187, 191, 228, 228, 240, 249, 252, 305, 315, 316, 326, 342, 404, 459, 500, 511, 562, 597, 701, 726], "q = (1/2, 1/2, 0)": [32, 35, 48, 60, 71, 87, 94, 129, 135, 178, 183, 201, 219, 240, 247, 263, 278, 286, 303, 324, 332, 395, 426, 434, 511, 528, 557, 600, 750, 777], "q = (1/2, 1/2, 1/2)": [36, 40, 56, 60, 73, 77, 132, 137, 155, 167, 191, 210, 227, 238, 251, 259, 269, 298, 314, 322, 328, 371, 394, 439, 528, 543, 554, 604, 760, 770]}, "dispersion_cm-1": {"(ζ, 0, 0)": {"ζ = 0": [0, 0, 0, 33, 61, 74, 77, 99, 138, 141, 174, 176, 212, 219, 237, 258, 275, 287, 305, 313, 314, 334, 454, 473, 496, 515, 535, 578, 705, 719], "ζ = 1/2": [-12, 40, 40, 61, 81, 91, 116, 126, 130, 169, 183, 194, 195, 217, 232, 236, 265, 282, 321, 339, 342, 357, 438, 457, 517, 553, 573, 580, 746, 778], "ζ = 1": [-31, 19, 47, 48, 51, 76, 82, 92, 147, 150, 166, 172, 218, 241, 269, 280, 285, 298, 335, 354, 354, 378, 406, 417, 504, 570, 588, 628, 778, 813]}, "(0, ζ, 0)": {"ζ = 0": [0, 0, 0, 33, 54, 74, 99, 124, 137, 160, 161, 184, 210, 223, 246, 261, 268, 280, 305, 313, 334, 349, 390, 468, 499, 529, 563, 605, 718, 719], "ζ = 1/2": [33, 46, 51, 53, 77, 77, 125, 132, 143, 165, 172, 196, 225, 236, 248, 252, 269, 288, 312, 328, 343, 379, 393, 429, 514, 558, 576, 622, 753, 773], "ζ = 1": [-31, 19, 47, 48, 51, 76, 82, 92, 147, 150, 166, 172, 218, 241, 269, 280, 285, 298, 335, 354, 354, 378, 406, 417, 504, 570, 588, 628, 778, 813]}, "(0, 0, ζ)": {"ζ = 0": [0, 0, 0, 33, 74, 77, 98, 116, 137, 141, 161, 176, 219, 237, 246, 262, 275, 305, 313, 313, 331, 349, 390, 469, 496, 515, 560, 605, 694, 722], "ζ = 1/4*": [27, 31, 32, 52, 70, 83, 94, 126, 128, 141, 165, 184, 224, 236, 243, 254, 266, 305, 314, 315, 328, 345, 397, 464, 498, 514, 561, 601, 698, 724], "ζ = 1/2": [27, 39, 54, 58, 77, 84, 98, 109, 128, 145, 187, 191, 228, 228, 240, 249, 252, 305, 315, 316, 326, 342, 404, 459, 500, 511, 562, 597, 701, 726]}}, "density_of_states": {"bin_width_cm-1": 50, "percent_of_modes": [9, 13, 8, 10, 12, 9, 10, 5, 4, 1, 5, 6, 2, 0, 2, 4, 1], "percent_imaginary": 0.2}, "mean_frequency_cm-1": null, "zero_point_energy_meV_per_atom": null, "vibrational_entropy_J_per_K_mol_atoms": null, "isochoric_heat_capacity_J_per_K_mol_atoms": null}, "ground_state": {"method": "r²SCAN", "program": "our DFT code", "energy_above_hull_meV_per_atom": 29, "magnetic_order": "none"}, "notes_on_the_results": {"notes": ["There are imaginary modes at 2 of the 10 wavevectors that were calculated. The lowest calculated mode is 31i cm⁻¹ at the zone-boundary point q = (1, 0, 0). It has 99% of its kinetic energy on O. O moves furthest. So the crystal would distort at 0 K, unless zero-point motion prevents it. Heat can make such a structure stable, which harmonic phonons can't show.", "The sums over the modes don't count as values, since they need every mode to be real. With every imaginary mode, which is 0.2% of all, taken as a real one of the same size, the sums over the zone give a mean frequency of 290 cm⁻¹, a zero-point energy of 54.0 meV per atom, and at 298 K an entropy of 27.1 and a heat capacity of 20.5 J/(K·mol of atoms). The lowest gap in the spectrum runs from 473 to 496 cm⁻¹.", "The remaining notes are on the crystal's structure and ground state.", "The crystal's relaxation began in space group P1 with 10 atoms in the primitive cell, and ended within 0.03 Å of the higher symmetry of space group Cm.", "Another structure of this formula, one from the Materials Project in space group P4mm, lies 8 meV per atom below the crystal."]}, "run_times": {"this_property": ["Our DFT code, r²SCAN single point, 39 runs (10 atoms, 128 k-points): 18 to 26 s each on 4 vCPUs (AMD EPYC), summing to 14 min.", "Our DFT code, r²SCAN single point, 119 runs (20 atoms, 64 k-points): 9 to 27 s each on 16 vCPUs (AMD EPYC), summing to 29 min.", "Our DFT code, r²SCAN single point, 66 runs (40 atoms, 32 k-points): 17 to 66 s each on 16 vCPUs, summing to 27 min.", "Our DFT code, r²SCAN DFPT permittivity and Born charges with their ground state (10 atoms, 64 k-points, further k-points of its own for the field's response): 14 s on 16 vCPUs (AMD EPYC).", "phonopy, phonon spectrum and thermal properties from given force constants (10 atoms): 3 s on 4 vCPUs (AMD EPYC).", "phonopy, phonon density of states from given force constants (10 atoms): 2 s on 4 vCPUs (AMD EPYC).", "phonopy, phonon dispersion from given force constants (10 atoms): 1 s on 4 vCPUs (AMD EPYC).", "Together these used 16 vCPU-hours."]}}